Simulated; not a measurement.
{"formula": "CoRuAs4", "space_group": "P2/m", "property": "Mössbauer parameters", "of": {"nucleus": "99Ru"}, "method": {"name": "r²SCAN", "program": "dft", "known_error": "In our tests its isomer shifts missed 11 measured ones by 0.06 mm/s on average, of a range of 1.9."}, "notes": ["The parameters are for atoms at rest. Velocities are for the γ ray of 89.4 keV. The coupling is eQVzz, for the excited level's tabulated quadrupole moment Q of +231 mb (Stone, IAEA, INDC(NDS)-0833, 2021).", "The hyperfine field rests on the calculated magnetic order, leaves out its orbital and dipolar parts, which can be as large, and isn't given as a value. In our tests on two oxides, with parallel spins, it was 0.9 and 2.9 times the measured one.", "The isomer shift is against Ru metal, from the density at the nucleus by a straight line that is fitted to the measured shifts of 11 sites. Four of those are complex ions, which we calculated in salts of our own choice. We haven't compared this nucleus's calculated couplings with measured ones.", "The gradients are those of the magnetic state, whose order, uneven filling of the orbitals or slight distortion can give a site a gradient or an asymmetry that the structure's symmetry forbids.", "Where the asymmetry is near 1, the signs and Vzz's axis say little.", "The remaining notes are on the crystal's structure and ground state.", "r²SCAN puts the magnetic metals Cr, Fe and Co too low in energy beside many of their compounds, so one that has been made can seem unstable, most of all where that element is among its competing phases.", "r²SCAN can choose the wrong magnetic order, or give one to a crystal that really has none."], "caution": "The crystal's structure or ground state is in some doubt; see the notes after the results.", "values": {"sites": {"Ru": {"isomer_shift_mm_per_s": -0.41, "quadrupole_coupling_mm_per_s": 1.22, "Vzz_1e21_V_per_m2": 15.8, "asymmetry": 0.82, "Vzz_axis": "along b", "contact_hyperfine_field_T": null}}}, "structure": {"cell": {"a": 5.271, "b": 3.033, "c": 6.041, "beta": 90.08}, "sites": [["Co", "1a", 0, 0, 0], ["Ru", "1h", 0.5, 0.5, 0.5], ["As", "2m", 0.1692, 0, 0.641], ["As", "2n", 0.3132, 0.5, 0.1271]], "relaxed_in": "r²SCAN", "starting_structure": "a calculated one, made by putting other elements into a structure from the Materials Project or the Crystallography Open Database and relaxing it with the learned potential PET-OMat"}, "ground_state": {"method": "r²SCAN", "program": "dft", "energy_above_hull_meV_per_atom": 21, "magnetic_order": "antiferromagnetic"}, "notes_on_the_results": {"notes": ["At Ru the calculation gives a contact hyperfine field of zero.", "By Löwdin's projections, Ru's d orbitals hold 7.41 electrons, and dxy + dx²−y² − (dxz + dyz)/2 − dz² is +0.23, with z along the axis of Vzz. These counts move charge from anions to cations, so they compare only between sites with like neighbours, and to about 0.03 electron. A positive imbalance makes Vzz more positive, but uneven p orbitals, which aren't counted, often outweigh it.", "The remaining notes are on the crystal's structure and ground state.", "In r²SCAN, a gap as narrow as this crystal's is often half the real one, or less."]}, "run_times": {"this_property": ["r²SCAN single point with electric field gradients (12 atoms, 432 k-points, spin-polarised): 66 s on 16 vCPUs (AMD EPYC).", "r²SCAN single point (12 atoms, 432 k-points, spin-polarised): 91 s on 16 vCPUs (AMD EPYC).", "Together these used 42 vCPU-minutes."]}}